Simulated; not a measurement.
{"formula": "Ba4Pd4In", "space_group": "P4_2/n", "property": "electric field gradients and quadrupole couplings", "method": {"name": "r²SCAN", "program": "our DFT code", "known_error": "In our tests on 74 crystals, 83 quadrupole couplings of various elements lay typically 10% from the measured ones, and within 25% four times in five, though small ones can be far off."}, "notes": ["The gradients are for atoms at rest. Vzz is the tensor's principal value of largest size. A coupling is the size of eQVzz/h, for the isotope's tabulated quadrupole moment Q (Stone, IAEA, INDC(NDS)-0833, 2021).", "Spin–orbit coupling is left out, which can move the gradients at and beside In. In our tests it moved some heavy elements' by next to nothing, and Bi's in Bi₂Se₃ by over half.", "The gradient at Pd is what is left of large parts that cancel. In our repeats of gradients over 0.3 × 10²¹ V/m² that passed our other checks, our DFT code's and VASP's sizes differed by over a quarter at 3 of 36 sites of Pd and 12 of 55 of Pt."], "caution": "Some of these results are doubtful; see the notes after them.", "structure": {"origin_choice": 2, "cell": {"a": 9.412, "c": 6.322}, "sites": [["Ba", "8g", 0.0334, 0.6859, 0.1034], ["Pd", "8g", 0.0161, 0.3687, 0.4145], ["In", "2a", 0.25, 0.25, 0.25]], "relaxed_in": "r²SCAN", "starting_structure": "a calculated one from the Alexandria database"}, "values": {"sites": {"Ba": {"Vzz_1e21_V_per_m2": -10.4, "asymmetry": 0.27, "isotope": "137Ba", "quadrupole_coupling_size_MHz": 59.6, "highest_NQR_line_MHz": 30.2}, "Pd": {"Vzz_1e21_V_per_m2": -9.58, "asymmetry": 0.46, "isotope": "105Pd", "quadrupole_coupling_size_MHz": 153, "highest_NQR_line_MHz": 44.2}, "In": {"Vzz_1e21_V_per_m2": 6.83, "asymmetry": 0.0, "Vzz_axis": "along c", "isotope": "115In", "quadrupole_coupling_size_MHz": 127, "highest_NQR_line_MHz": 21.2}}}, "ground_state": {"method": "r²SCAN", "program": "our DFT code", "energy_above_hull_meV_per_atom": 89, "magnetic_order": "none"}, "notes_on_the_results": {"notes": ["By Löwdin's projections, In's p orbital along the axis of Vzz holds 0.69 electrons, and the two across it 0.71 each on average. These counts move charge from anions to cations, so they compare only between sites with like neighbours, and to about 0.03 electron. In our tests an imbalance of under 0.2 electron followed the gradient poorly.", "At Ba and Pd, a coarser mesh of k-points may change the gradient by up to a quarter, or by 0.04 × 10²¹ V/m² where it is small."]}, "run_times": {"this_property": ["Our DFT code, r²SCAN single point with electric field gradients, 2 runs (18 atoms): 14 s (160 k-points) and 31 s (350 k-points) on 16 vCPUs.", "Our DFT code, r²SCAN single point (18 atoms, 160 k-points): 44 s on 16 vCPUs (Intel Xeon).", "Together these used 24 vCPU-minutes."]}}